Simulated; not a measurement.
{"formula": "Sc6GeTe5", "space_group": "C2/m", "property": "band gap", "method": {"name": "HSE06, without phonons or spin–orbit coupling", "program": "dft", "known_error": "In our tests HSE06 closed several narrow gaps, of up to 0.3 eV, and an optical one of 0.75 eV. A zero can also be false where the real crystal has a lower symmetry."}, "notes": ["The calculation keeps the crystal's symmetry, so it could miss a gap that needs orbitals or charges to order, or atoms to pair."], "structure": {"cell": {"a": 7.162, "b": 12.394, "c": 7.142, "beta": 109.48}, "sites": [["Sc", "4i", 0.222, 0, 0.7648], ["Sc", "8j", 0.2266, 0.1512, 0.2292], ["Ge", "2a", 0, 0, 0], ["Te", "2d", 0, 0.5, 0.5], ["Te", "4g", 0, 0.335, 0], ["Te", "4h", 0, 0.1746, 0.5]], "relaxed_in": "r²SCAN", "starting_structure": "a calculated one from the Alexandria database"}, "values": {"band_gap_eV": 0.0, "band_gap_with_spin_orbit_eV": null}, "ground_state": {"method": "r²SCAN", "program": "dft", "energy_above_hull_meV_per_atom": 14, "band_gap_eV": 0.0, "band_gap_with_spin_orbit_eV": 0.0, "magnetic_order": "none"}, "notes_on_the_results": {"notes": ["HSE06 with spin–orbit coupling wasn't run, since so plain a metal would have no gap with it either."]}, "run_times": {"this_property": ["HSE06 single point with band energies (12 atoms, 4×4×4 k-mesh, bands at 8 k-points): 6.2 min on 16 vCPUs (AMD EPYC)."]}}